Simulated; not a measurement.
{"formula": "BaFeP", "space_group": "P4/nmm", "property": "Bader charges", "method": {"name": "r²SCAN+rVV10, with Bader's analysis of the density", "program": "our DFT code", "known_error": "In our tests on over 100 crystals, our DFT code's and VASP's mean charges of an element differed by 0.01 e in the median, and by about 0.3 e at most, in perchlorates, where our DFT code's match a calculation with all the electrons."}, "notes": ["A Bader charge is not an oxidation state: in a salt it's usually smaller, and in an alloy it also counts how the atoms share the space.", "Our own script averages the atoms' charges, and gives any maximum of the density on a bond between two like atoms of a non-metal or metalloid to those atoms.", "Electrons between the atoms, as in an electride, count as an atom's unless the density has a maximum there.", "The remaining notes are on the crystal's structure and ground state.", "r²SCAN puts the magnetic metals Cr, Fe and Co too low in energy beside many of their compounds, so one that has been made can seem unstable, most of all where that element is among its competing phases.", "In square sheets of Fe in tetrahedra, r²SCAN gives moments that are too large, and often a gap. Real crystals with such sheets are mostly metals, with smaller moments or, as in FeSe and LiFeAs, no magnetic order.", "r²SCAN+rVV10 can give a metal moments that are too large, or that the real one lacks, and can choose the wrong order."], "caution": "The crystal's structure or ground state is in some doubt; see the notes after the results.", "values": {"mean_charges_e": {"Ba": 0.88, "Fe": 0.47, "P": -1.35}, "mean_basin_volumes_Å3": {"Ba": 40.0, "Fe": 12.0, "P": 24.9}}, "structure": {"origin_choice": 2, "cell": {"a": 3.913, "c": 10.046}, "sites": [["Ba", "2c", 0.25, 0.25, 0.2893], ["Fe", "2a", 0.75, 0.25, 0], ["P", "2c", 0.25, 0.25, 0.8763]], "relaxed_in": "r²SCAN+rVV10", "starting_structure": "a calculated one from the Alexandria database"}, "ground_state": {"method": "r²SCAN+rVV10", "program": "our DFT code", "energy_above_hull_meV_per_atom": 130, "magnetic_order": "antiferromagnetic"}, "notes_on_the_results": {"notes": ["The remaining notes are on the crystal's structure and ground state.", "In its magnetic order, a distortion strains the crystal by up to 1.2%, which is averaged out in the structure that is given."]}, "run_times": {"this_property": ["Our DFT code, r²SCAN+rVV10 single point with Bader charges (12 atoms, 294 k-points, spin-polarised): 55 s on 16 vCPUs (AMD EPYC)."]}}